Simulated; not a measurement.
{"formula": "HfSbTe", "space_group": "Immm", "property": "optical response and colour of a metal", "method": {"name": "r²SCAN+rVV10", "program": "dft", "known_error": "In our tests on 21 metals, its reflectance near 633 nm missed the measured one by 4 percentage points in the median, but by 19 to 28 in copper, TiN and AuAl₂, and in an earlier test by 38 in VN."}, "notes": ["The spectrum is that of independent particles, without local fields or spin–orbit coupling. The free electrons' damping isn't calculated, but taken as 0.1 eV. The transitions between bands are smeared by 0.1 eV, and their lifetimes, which would smooth peaks and dips, are left out.", "A reflectance is a flat surface's at normal incidence, and the colour is that of its mirror reflection in daylight. They and ε are means over polarisations. The film is free-standing and has that mean ε, and the sunlight is AM1.5G. The sphere is far smaller than the wavelength, and a value for a range is a mean over photon energy. The dip is the lowest clear local minimum from 390 to 750 nm, and its place is only rough.", "The lowest plasmon is taken as the first energy at which ε₁ rises through zero with an ε₂ under 2, or under 5 if that zero is sharp. The strongest peak of energy loss can lie far higher. Over 8 eV ε₁ often grazes zero, so the plasmon can be many eV wide, and another zero could have counted. Its energy hasn't been tested against measurement."], "values": {"unscreened_plasma_energy_of_free_electrons_eV": 1.59, "least_unscreened_plasma_energy_over_polarisations_eV": 0.93, "polarisation_of_plasmon_and_onset": "along a", "lowest_plasmon_eV": 18.4, "interband_onset_eV": null, "reflectance_percent": {"450 nm": 41, "550 nm": 45, "633 nm": 47, "650 nm": 47}, "permittivity_at_633_nm": {"ε1": 8.9, "ε2": 17}, "dip_in_reflectance": {"wavelength_nm": 460, "reflectance_percent": 41}, "interband_ε2": {"0.5 eV": 30, "0.75 eV": 23, "1 eV": 17, "1.25 eV": 17, "1.5 eV": 25, "2 eV": 16, "3 eV": 15, "5 eV": 13}, "colour_CIELAB": {"L*": 73, "a*": 1, "b*": 4, "C*": 4}, "sunlight_absorbed_by_an_opaque_piece_percent": 52, "daylight_through_a_10_nm_film_percent": 28, "width_of_hyperbolic_range_eV": 0.0, "absorption_of_a_small_sphere_in_water_um2_per_um3": {"400 to 700 nm": 11, "700 to 1350 nm": 4.8}, "mean_interband_ε2_from_800_to_2500_nm": 21}, "structure": {"cell": {"a": 3.886, "b": 5.757, "c": 13.444}, "sites": [["Hf", "4i", 0, 0, 0.3719], ["Sb", "4g", 0, 0.2429, 0], ["Te", "4j", 0.5, 0, 0.2093]], "relaxed_in": "r²SCAN+rVV10", "starting_structure": "a calculated one from the Alexandria database"}, "ground_state": {"method": "r²SCAN+rVV10", "program": "dft", "energy_above_hull_meV_per_atom": 0, "magnetic_order": "none"}, "notes_on_the_results": {"notes": ["The free electrons' plasma energy is 1.59 eV (2.0 along a, 0.9 along b and 1.6 along c). The plasmon is given for light polarised along a, where the crystal conducts best. That polarisation's ε₁ first rises through zero at 0.50 eV, but with an ε₂ of 56 that is too damped to count as a plasmon. The lowest zero that is sharp, or has little loss, is the plasmon at 18.40 eV.", "Up to 8 eV, the mean ε₂ of the transitions between bands has local peaks of 25 at 1.5 eV and 20 at 3.5 eV. For light polarised along a, the ε₂ of the transitions between bands is already over 1 at 0.3 eV, the lowest energy that is looked at, so no onset is given. A clear window, in which it stays under 1 just above the plasmon, is looked for only where the plasmon lies under 5 eV.", "At 633 nm, by axis, ε is 9.7 + 15i along a, 0.98 + 21i along b and 16 + 13i along c. Depending on the polarisation, it reflects 43% along a, 54% along b and 44% along c, a contrast of 11 points.", "Between 0.5 and 5 eV, a small sphere of it in water absorbs with its most prominent peak at 1.36 eV, where its cross-section for each volume is 6.1 μm² per μm³ and ε is 1.3 + 9.7i for the polarisation that absorbs most. By 5 eV that cross-section has risen further, to 37. The sphere's plasmon needs ε₁ near −3.5 and a small ε₂.", "From 4.20 eV to 5.23 eV, ε₁ is negative for one polarisation and positive for another, and that is the widest of several such stretches. But to count as hyperbolic it has to be larger in size than ε₂ in both, and no such range is 0.05 eV wide. Within that stretch it comes nearest at 4.75 eV, where ε is 3.9 + 11i along a, −5.8 + 17i along b and 1.2 + 14i along c.", "The remaining notes are on the crystal's structure and ground state.", "Spin–orbit coupling takes the ground state's density of states at the Fermi level from 0.15 to 0.11 per eV per atom."]}, "run_times": {"this_property": ["r²SCAN+rVV10 single point with independent-particle optics (6 atoms, 384 k-points, 53 empty bands): 23 min on 4 vCPUs (AMD EPYC)."]}}